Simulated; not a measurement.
{"formula": "La3Mo2N6", "space_group": "I4/mmm", "property": "electric field gradients and quadrupole couplings", "method": {"name": "r²SCAN", "program": "dft", "known_error": "In our tests on 74 crystals, 83 quadrupole couplings of various elements lay typically 10% from the measured ones, and within 25% four times in five, though small ones can be far off."}, "notes": ["The gradients are for atoms at rest. Vzz is the tensor's principal value of largest size. A coupling is the size of eQVzz/h, for the isotope's tabulated quadrupole moment Q (Stone, IAEA, INDC(NDS)-0833, 2021). A site's number counts its element's sites in the structure's order."], "caution": "Some of these results are doubtful; see the notes after them.", "values": {"sites": {"La1": {"Vzz_1e21_V_per_m2": -1.71, "asymmetry": 0.0, "isotope": "139La", "quadrupole_coupling_size_MHz": 8.53, "highest_NQR_line_MHz": 1.83}, "La2": {"Vzz_1e21_V_per_m2": -12.1, "asymmetry": 0.0, "isotope": "139La", "quadrupole_coupling_size_MHz": 60.4, "highest_NQR_line_MHz": 12.9}, "Mo": {"Vzz_1e21_V_per_m2": 14.2, "asymmetry": 0.0, "isotope": "95Mo", "quadrupole_coupling_size_MHz": 7.55, "highest_NQR_line_MHz": 2.27}, "N1": {"Vzz_1e21_V_per_m2": -1.55, "asymmetry": 0.0, "Vzz_axis": "along c (towards a neighbouring Mo)", "isotope": "14N", "quadrupole_coupling_size_MHz": 0.767, "highest_NQR_line_MHz": 0.576}, "N2": {"Vzz_1e21_V_per_m2": 2.07, "asymmetry": 0.18, "Vzz_axis": "along c", "isotope": "14N", "quadrupole_coupling_size_MHz": 1.02, "highest_NQR_line_MHz": 0.816}}}, "structure": {"cell": {"a": 4, "c": 20.01}, "sites": [["La", "2a", 0, 0, 0], ["La", "4e", 0, 0, 0.1808], ["Mo", "4e", 0, 0, 0.4002], ["N", "4e", 0, 0, 0.304], ["N", "8g", 0, 0.5, 0.0867]], "relaxed_in": "r²SCAN", "starting_structure": "a calculated one, made by putting other elements into a structure from the Materials Project or the Crystallography Open Database and relaxing it with the learned potential PET-OMat"}, "ground_state": {"method": "r²SCAN", "program": "dft", "energy_above_hull_meV_per_atom": 53, "magnetic_order": "none"}, "notes_on_the_results": {"notes": ["By Löwdin's projections, N1's p orbital along the axis of Vzz holds 1.35 electrons, and the two across it 1.36 each on average; N2's p orbital along the axis of Vzz holds 1.34 electrons, and the two across it 1.39 each on average. These counts move charge from anions to cations, so they compare only between sites with like neighbours, and to about 0.03 electron. In our tests an imbalance of under 0.2 electron followed the gradient poorly.", "At La1, La2 and Mo, a coarser mesh of k-points may change the gradient by up to a quarter, or by 0.04 × 10²¹ V/m² where it is small."]}, "run_times": {"this_property": ["r²SCAN single point with electric field gradients (11 atoms, 1,152 k-points): 8 s on 16 vCPUs (AMD EPYC).", "r²SCAN single point with electric field gradients (11 atoms, 675 k-points): 14 s on 4 vCPUs (AMD EPYC).", "r²SCAN single point (11 atoms, 576 k-points): 16 s on 4 vCPUs (AMD EPYC).", "Together these used 4.1 vCPU-minutes."]}}